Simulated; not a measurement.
{"formula": "Cs3LiTh3Te8", "space_group": "R-3m", "property": "orbital make-up of the electronic states", "method": {"name": "r²SCAN+rVV10, with Löwdin's projections of the states", "program": "our DFT code", "known_error": "In our tests on 61 crystals, our DFT code and VASP agreed within 0.05 eV on a centre and 1 point on a share nine times in ten, but another choice of orbitals often changes a share by 10 to 60% of itself, and typically moves a centre by 0.1 eV, or by 0.3 for an early metal's d and 0.7 for a metal's p."}, "notes": ["Our DFT code projects the states on free atoms' orbitals, made orthogonal by Löwdin's method, and our own script averages over energy, so counts and shares are approximate.", "A shell's centre is the mean energy of the middle 80% of its filled states, over all its element's atoms, and its marks are the means around their 10% and 90% points. Its count includes its share of the bonds, so a formally empty shell has one too.", "Energies are from the valence-band top, and states are counted down to −12 eV, or −17 for Cs 5p, Th 6d, Te 5s and Te 5p. A shell may have gaps between its marks, so its centre is a mean and needn't be a level. Weight in a distant band can pull a mark far out, and the centre too.", "The shares of the highest filled and the lowest empty state are means over any states that are degenerate with them. Those within 0.3 eV can differ, since a flatter band nearby can outweigh that state.", "In reality the 5f states of Th are much changed by spin–orbit coupling and by correlation, which are left out, so their figures are only a rough guide.", "The rest of the states lies in shells that aren't named, such as most elements' outer s, or in no orbital, as between the atoms. Most metals' empty p shells aren't projected on, so their neighbours' counts and shares take in part of that weight.", "The empty d shell of Cs isn't projected on, so the other atoms' shares take in part of that weight.", "The d shell of Th is wide enough to take in part of the neighbours' states, so its weight in the filled states can be too high.", "The f shell of Th is empty in the free atom, so its count is mixed in from other states, and its weight in the filled states depends much on the projection.", "r²SCAN puts the empty f levels of Th too low, so their share of the lowest empty states can be too high.", "These states are calculated without spin–orbit coupling, which would split Cs 5p, Te 5p, Th 5f and Th 6d.", "The remaining notes are on the crystal's structure and ground state.", "The gap in r²SCAN+rVV10 is typically 20 to 30% too narrow, by our tests."], "structure": {"cell": {"a": 9.112, "c": 26.836}, "sites": [["Cs", "9d", 0.5, 0, 0.5], ["Li", "3a", 0, 0, 0], ["Th", "9e", 0.5, 0, 0], ["Te", "6c", 0, 0, 0.2666], ["Te", "18h", 0.1631, 0.8369, 0.6032]], "relaxed_in": "r²SCAN+rVV10", "starting_structure": "a calculated one from the Alexandria database"}, "values": {"filled_shells": {"Cs 5p": {"electrons_per_atom": 6.0, "centre_eV": -8.73, "lower_mark_eV": -9.1, "upper_mark_eV": -8.6}, "Th 6d": {"electrons_per_atom": 2.4, "centre_eV": null, "lower_mark_eV": null, "upper_mark_eV": -1.1}, "Th 5f": {"electrons_per_atom": 0.6, "centre_eV": -1.02, "lower_mark_eV": -3.3, "upper_mark_eV": -0.3}, "Te 5s": {"electrons_per_atom": 1.7, "centre_eV": -10.01, "lower_mark_eV": -10.8, "upper_mark_eV": -8.9}, "Te 5p": {"electrons_per_atom": 4.7, "centre_eV": -1.56, "lower_mark_eV": -2.8, "upper_mark_eV": -0.4}}, "shares_within_0.3_eV_of_the_valence_band_top_percent": {"Te 5p": 89, "Th 5f": 5, "Th 6d": 4, "the rest": 2}, "shares_within_0.3_eV_of_the_conduction_band_bottom_percent": {"Th 6d": 68, "Te 5p": 8, "Th 5f": 7, "the rest": 16}, "shares_of_the_highest_filled_state_percent": {"Te 5p": 92, "Th 5f": 6, "the rest": 1}, "shares_of_the_lowest_empty_state_percent": {"Th 6d": 63, "Te 5p": 8, "the rest": 30}}, "ground_state": {"method": "r²SCAN+rVV10", "program": "our DFT code", "energy_above_hull_meV_per_atom": 74, "magnetic_order": "none"}, "notes_on_the_results": {"notes": ["Part of Th 6d lies far down, among the s bands, which pull its lower mark down to −9.1 eV, and can pull its centre too, which comes out at −2.69 eV, so neither is given as a value.", "The highest energy at which Cs 5p holds most of the states is −8.44 eV, and the next band begins 5.00 eV above that."]}, "run_times": {"this_property": ["Our DFT code, r²SCAN+rVV10 single point with density of states (15 atoms, 4×4×4 k-mesh, 8×8×8 k-mesh for the density of states): 31 s on 16 vCPUs (AMD EPYC)."]}}